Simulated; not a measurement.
{"formula": "Sc3Rh", "space_group": "Pnma", "property": "relaxed structure and formation energy", "method": {"name": "r²SCAN", "program": "dft", "known_error": "On alloys and other crystals with few anions or none in our tests, it missed measured formation enthalpies by 0.05 eV per atom and volumes by 1.5% on average. Its competing phases and elements may have used any of our builds. Put on one zero, their energies agreed within 0.13 meV per atom in nine of ten, but about one magnetic run in fifty ended in another state."}, "notes": ["The hull is built from a list of measured and predicted phases of these elements, in the same method. Most of those were relaxed by a learned potential and then loosely by DFT, which in a few left the potential's cell as it was.", "In our tests the cohesive energies of 22 transition metals missed by 0.4 eV per atom on average, and a compound carries its elements' errors in proportion.", "The states at the Fermi level are averaged over about 0.1 eV.", "A label such as Sc1 counts that element's sites, in the structure's order.", "The formation energy is relative to hcp Sc (ferromagnetic in r²SCAN, unlike the real metal; the moments lower that metal by about 40 meV per Sc atom) and fcc Rh."], "structure": {"cell": {"a": 6.642, "b": 8.48, "c": 6.061}, "sites": [["Sc", "4c", 0.0333, 0.25, 0.1043], ["Sc", "8d", 0.1806, 0.0563, 0.6817], ["Rh", "4c", 0.4024, 0.25, 0.9732]], "relaxed_in": "r²SCAN", "before_relaxation": {"source": "a calculated one, made by putting other elements into a structure from the Materials Project or the Crystallography Open Database and relaxing it with the learned potential PET-OMat", "space_group": "Pnma", "cell": {"a": 6.696, "b": 8.658, "c": 5.957}, "sites": [["Sc", "4c", 0.0324, 0.25, 0.1132], ["Sc", "8d", 0.1827, 0.057, 0.6782], ["Rh", "4c", 0.3958, 0.25, 0.9633]]}}, "values": {"formation_energy_eV_per_atom": -0.554, "energy_above_hull_meV_per_atom": 9, "cohesive_energy_eV_per_atom": 4.94, "band_gap_eV": 0.0, "states_at_fermi_level_per_eV_per_atom": 0.81, "unenhanced_sommerfeld_coefficient_mJ_per_K2_per_mol_of_atoms": 1.9, "density_g_per_cm3": 4.63, "volume_Å3_per_atom": 21.33, "magnetic_order": "none", "dimensions_of_bonding": 3, "is_polar": false, "nearest_neighbours_Å": {"Sc–Rh": 2.58}, "neighbours": {"Sc1": "2 Rh at 2.58 and 2.70 Å (127° apart) and 8 Sc at 3.20 to 3.35 Å", "Sc2": "3 Rh (1 at 2.64, 1 at 2.83 and 1 at 2.94 Å) and 10 Sc at 3.20 to 3.42 Å", "Rh": "8 Sc at 2.58 to 2.94 Å"}, "lowest_mixture_of_other_formulas": [{"formula": "Sc11Rh4", "space_group": "Fm-3m", "share_of_atoms": 0.938, "formation_energy_eV_per_atom": -0.601, "structure_is_by_analogy": true}, {"formula": "Sc", "share_of_atoms": 0.062}], "energy_above_that_mixture_meV_per_atom": 9}, "measured": ["Measured on Sc3Rh (phase not stated): band gap 0 eV (a metal, no gap)."], "notes_on_the_results": {"notes": ["DFT reaches this structure both by itself and after a learned potential has taken the relaxation's first steps. No distortion of lower symmetry was looked for, except any that an order of spins or orbitals brings, so the crystal may be unstable against one.", "Another structure of this formula, one built by analogy in space group Pnma too but with its atoms arranged differently, lies 14 meV per atom above the crystal.", "No lower state came from starting with parallel or opposed spins."]}, "run_times": {"relaxation_and_ground_state": ["The learned potential PET-MAD, first guess at the structure, which DFT may not use (16 atoms): 11 s on 4 vCPUs (AMD EPYC).", "r²SCAN single point, 19 runs (16 atoms): from 14 s (96 k-points, light settings) to 1.8 min (96 k-points, spin-polarised, light settings) on 4 vCPUs, summing to 16 min.", "r²SCAN single point, 2 runs (16 atoms, 96 k-points, spin-polarised, light settings): 12 to 49 s each on 16 vCPUs.", "r²SCAN relaxation (16 atoms, 120 k-points, 8 steps): 18 s on 16 vCPUs (AMD EPYC).", "r²SCAN relaxation (16 atoms, 48 k-points, 5 steps): 40 s on 4 vCPUs (AMD EPYC).", "r²SCAN single point with band energies (16 atoms, 144 k-points, bands at 143 k-points): 28 s on 16 vCPUs (AMD EPYC).", "Together these used 96 vCPU-minutes."]}}